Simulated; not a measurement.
{"material": "amorphous Hf₀.₉Zn₀.₁O₁.₃₈N₀.₃₅ on GaN", "family": "amorphous insulators on GaN and silicon carbide", "design": {"channel": "GaN", "host": "Hf", "guest": "Zn", "share": 0.1, "nitrogen": 0.2}, "what": "one cell of amorphous Hf₀.₉Zn₀.₁O₁.₃₈N₀.₃₅", "formula": "Hf36Zn4N14O55", "method": "Quenched from the melt with the learned potential PET-MAD, which also gave the vibrations, and relaxed with its cell in r²SCAN (our DFT code). The gap with vibrations is from one snapshot, so its difference from the gap at rest is noisy. A gap is at Γ. It passes over one filled level for every 20 anions, and up to as many empty ones that are spread over fewer than ten atoms. The optical permittivity is from r²SCAN in VASP.", "check_against_measurements": {"summary": "Barriers for holes were compared with 18 photoemission values from three groups, mostly of simple oxides on GaN. A change of insulator within one group's values was 0.63 eV off, against 1.03 eV for predicting no change, but among the metal oxides alone it was hardly better than predicting no change. Barriers for electrons failed the same check (1.6 eV off, no better than no change), and oxynitrides, the interface's own dipole and the other properties are unchecked.", "properties": {"barrier for holes": {"bar": "missed, with an error in a change of 0.63 eV, where 0.5 was allowed and predicting no change gives 1.03", "least_change_taken_as_resolved": "0.65 eV"}}, "failed": {"barrier for electrons": "an error in a change of 1.63 eV, against a bar of 0.50 and 1.60 for predicting no change"}}, "known_limit": "Against 12 measured cases on GaN and SiC, ten of this method's conduction edges were within about 0.8 eV, as often high as low. MgO's was about 3 eV too low, and that of an oxide of Al and Ti 1.5 eV too high. So a change in the barrier for electrons between insulators was no better than predicting none.", "caveats": ["By our own rule, a cell is partly crystallised if its cations' strongest Bragg peak is over half a perfect crystal's. Glassy ones have 0.15 to 0.4 of it, and some lie between.", "The hybrid's gaps of these glasses can miss those of real films by about 2 eV either way. Silica's is 9.9 eV against a measured 8.9 (Afanas'ev and Stesmans, 2000), and MgO's barriers on GaN are 2.3 eV for holes and 0.1 for electrons, against a measured 1.2 and 2.8 (Supardan and colleagues, 2019)."], "quench_ps": 13.8, "partly_crystallised": true, "density_g_cm3": 9.359, "optical_permittivity_zz": 4.965, "gap_ev": {"r2scan": 3.423, "hse06": 4.339, "dielectric_dependent_pbe0": 4.68, "dielectric_dependent_pbe0_with_vibrations": 4.527}, "cations": {"Hf": {"anions_around": 6.25, "median_bond_angstrom": 2.122}, "Zn": {"anions_around": 4.25, "median_bond_angstrom": 2.006}}, "largest_force_left_ev_angstrom": 0.047, "structure_from_learned_potential": {"lattice_angstrom": [[11.161, 0.0, 0.0], [0.0, 11.161, 0.0], [0.0, 0.0, 11.161]], "sites_fractional": [["Hf", 0.0608, 0.5407, 0.3], ["N", 0.9781, 0.2809, 0.6557], ["N", 0.8422, 0.2977, 0.1321], ["Hf", 0.7316, 0.067, 0.8228], ["O", 0.2438, 0.2454, 0.4539], ["N", 0.8893, 0.5607, 0.2349], ["O", 0.6482, 0.4926, 0.6792], ["O", 0.0128, 0.5971, 0.9203], ["O", 0.1973, 0.5011, 0.4243], ["O", 0.451, 0.5033, 0.8166], ["Zn", 0.3968, 0.6182, 0.243], ["O", 0.8626, 0.096, 0.7005], ["O", 0.2987, 0.7988, 0.8481], ["N", 0.1686, 0.1329, 0.7623], ["O", 0.5097, 0.1565, 0.4392], ["Hf", 0.0506, 0.8974, 0.5475], ["Hf", 0.6873, 0.3952, 0.0552], ["O", 0.3202, 0.4998, 0.1418], ["Hf", 0.1499, 0.2287, 0.6085], ["Hf", 0.3686, 0.8747, 0.0113], ["O", 0.06, 0.0778, 0.5345], ["Hf", 0.989, 0.1722, 0.8168], ["Hf", 0.6202, 0.6748, 0.0022], ["Zn", 0.7906, 0.5254, 0.8003], ["Hf", 0.9261, 0.6605, 0.0736], ["O", 0.7054, 0.987, 0.2152], ["O", 0.099, 0.6617, 0.1742], ["O", 0.4779, 0.7154, 0.6815], ["Hf", 0.7161, 0.6195, 0.2825], ["Hf", 0.4743, 0.1584, 0.058], ["O", 0.2171, 0.8397, 0.5716], ["O", 0.6935, 0.6686, 0.8386], ["O", 0.5333, 0.9198, 0.3872], ["Hf", 0.3835, 0.4445, 0.9824], ["Hf", 0.863, 0.915, 0.283], ["O", 0.5432, 0.5204, 0.0453], ["Hf", 0.8404, 0.3727, 0.3107], ["O", 0.3565, 0.0276, 0.6274], ["N", 0.6676, 0.4392, 0.2502], ["N", 0.9596, 0.2352, 0.3791], ["Hf", 0.6165, 0.8087, 0.7591], ["Hf", 0.1471, 0.8282, 0.2468], ["O", 0.0292, 0.33, 0.9129], ["O", 0.6064, 0.9707, 0.6451], ["Hf", 0.9992, 0.7358, 0.7827], ["Hf", 0.4071, 0.0449, 0.3203], ["Hf", 0.5714, 0.845, 0.2199], ["Hf", 0.4967, 0.1287, 0.6132], ["O", 0.3569, 0.0293, 0.9084], ["Hf", 0.3334, 0.6364, 0.7635], ["N", 0.0301, 0.9184, 0.3644], ["O", 0.7295, 0.3769, 0.8715], ["Hf", 0.5614, 0.3193, 0.3404], ["Hf", 0.5687, 0.589, 0.5581], ["Hf", 0.3381, 0.3984, 0.5112], ["O", 0.094, 0.1136, 0.9804], ["Hf", 0.2207, 0.6703, 0.4997], ["O", 0.2421, 0.5197, 0.8892], ["O", 0.6289, 0.0908, 0.9767], ["O", 0.1564, 0.6439, 0.7066], ["O", 0.2438, 0.9871, 0.3239], ["O", 0.0454, 0.6919, 0.4521], ["N", 0.9271, 0.5685, 0.6977], ["O", 0.7314, 0.2798, 0.4347], ["O", 0.0912, 0.3972, 0.1923], ["N", 0.8707, 0.0929, 0.9479], ["O", 0.7231, 0.5619, 0.4604], ["N", 0.9468, 0.0684, 0.1778], ["O", 0.6883, 0.7412, 0.5952], ["O", 0.1982, 0.3979, 0.6612], ["O", 0.918, 0.8025, 0.6254], ["Hf", 0.766, 0.1223, 0.1066], ["N", 0.316, 0.2792, 0.0326], ["O", 0.4512, 0.7425, 0.1152], ["Zn", 0.245, 0.1814, 0.9127], ["Zn", 0.9559, 0.4323, 0.5953], ["O", 0.8058, 0.0169, 0.4555], ["O", 0.9467, 0.8107, 0.9386], ["O", 0.4123, 0.2034, 0.2345], ["O", 0.5264, 0.3139, 0.9501], ["O", 0.9611, 0.8294, 0.1581], ["O", 0.1889, 0.8914, 0.0809], ["O", 0.6251, 0.1925, 0.7273], ["O", 0.7519, 0.8991, 0.8239], ["O", 0.1588, 0.186, 0.2031], ["O", 0.5239, 0.4253, 0.4904], ["O", 0.4249, 0.2908, 0.6554], ["Hf", 0.8647, 0.1803, 0.5219], ["Hf", 0.0181, 0.2467, 0.0955], ["O", 0.939, 0.4828, 0.4385], ["N", 0.4527, 0.9825, 0.1492], ["O", 0.3599, 0.5742, 0.5771], ["N", 0.7101, 0.7484, 0.141], ["Hf", 0.002, 0.964, 0.0267], ["O", 0.3912, 0.3985, 0.3322], ["Hf", 0.0882, 0.4724, 0.8069], ["Hf", 0.5714, 0.3621, 0.7745], ["Hf", 0.68, 0.8947, 0.4917], ["Hf", 0.0786, 0.1019, 0.3385], ["N", 0.7859, 0.7802, 0.3846], ["O", 0.7784, 0.5545, 0.02], ["O", 0.6154, 0.2306, 0.1564], ["O", 0.5267, 0.818, 0.9186], ["Hf", 0.2546, 0.9608, 0.7536], ["O", 0.2722, 0.7253, 0.336], ["O", 0.541, 0.6799, 0.3291], ["Hf", 0.2715, 0.3315, 0.2103], ["Hf", 0.8665, 0.6585, 0.5176], ["O", 0.0829, 0.9002, 0.7498]]}, "structure_after_r2scan": {"lattice_angstrom": [[11.075, 0.299, 0.05], [0.299, 11.358, -0.17], [0.05, -0.17, 10.961]], "sites_fractional": [["Hf", 0.0549, 0.5452, 0.3037], ["N", 0.9784, 0.2703, 0.6563], ["N", 0.8478, 0.297, 0.1271], ["Hf", 0.7374, 0.063, 0.8026], ["O", 0.2671, 0.2449, 0.4528], ["N", 0.881, 0.5607, 0.2383], ["O", 0.663, 0.4949, 0.6715], ["O", 0.0158, 0.6012, 0.9284], ["O", 0.192, 0.5066, 0.4341], ["O", 0.4694, 0.5162, 0.8244], ["Zn", 0.3946, 0.6214, 0.2504], ["O", 0.8938, 0.0645, 0.6802], ["O", 0.3079, 0.7975, 0.8475], ["N", 0.1631, 0.1223, 0.7673], ["O", 0.5173, 0.1511, 0.4409], ["Hf", 0.0069, 0.9315, 0.5612], ["Hf", 0.6889, 0.3924, 0.0492], ["O", 0.3204, 0.5, 0.1451], ["Hf", 0.1728, 0.2078, 0.608], ["Hf", 0.3697, 0.8783, 0.0148], ["O", 0.0735, 0.0889, 0.519], ["Hf", 0.9909, 0.175, 0.8168], ["Hf", 0.6149, 0.6644, 0.9942], ["Zn", 0.7955, 0.5163, 0.7992], ["Hf", 0.9099, 0.6646, 0.0795], ["O", 0.71, 0.995, 0.1903], ["O", 0.0894, 0.6614, 0.1794], ["O", 0.4826, 0.7142, 0.6763], ["Hf", 0.7027, 0.6168, 0.2812], ["Hf", 0.4837, 0.1619, 0.0533], ["O", 0.1754, 0.857, 0.5954], ["O", 0.7028, 0.6716, 0.8334], ["O", 0.5166, 0.9244, 0.3768], ["Hf", 0.388, 0.4423, 0.9815], ["Hf", 0.8591, 0.9251, 0.2854], ["O", 0.5424, 0.5191, 0.0551], ["Hf", 0.8398, 0.3752, 0.3118], ["O", 0.3306, 0.0533, 0.6169], ["N", 0.6654, 0.4354, 0.2517], ["N", 0.9537, 0.2322, 0.3746], ["Hf", 0.6172, 0.8088, 0.7593], ["Hf", 0.1414, 0.8243, 0.2499], ["O", 0.0355, 0.3327, 0.9181], ["O", 0.5809, 0.9729, 0.6554], ["Hf", 0.0008, 0.7393, 0.7972], ["Hf", 0.3957, 0.0552, 0.3171], ["Hf", 0.5905, 0.8652, 0.208], ["Hf", 0.4876, 0.1334, 0.6138], ["O", 0.3564, 0.0201, 0.8999], ["Hf", 0.3405, 0.6365, 0.7661], ["N", 0.0224, 0.9138, 0.3763], ["O", 0.7381, 0.3646, 0.8613], ["Hf", 0.5645, 0.3183, 0.3423], ["Hf", 0.5658, 0.5916, 0.5452], ["Hf", 0.3343, 0.4038, 0.5159], ["O", 0.0934, 0.1157, 0.9861], ["Hf", 0.2002, 0.6769, 0.5147], ["O", 0.2498, 0.5133, 0.8801], ["O", 0.632, 0.0925, 0.9554], ["O", 0.1589, 0.6523, 0.7116], ["O", 0.2395, 0.981, 0.3137], ["O", 0.0286, 0.6807, 0.4535], ["N", 0.9395, 0.5565, 0.702], ["O", 0.7296, 0.2851, 0.4348], ["O", 0.094, 0.3985, 0.1962], ["N", 0.8729, 0.0847, 0.9309], ["O", 0.7334, 0.5702, 0.4574], ["N", 0.9511, 0.0668, 0.1739], ["O", 0.6922, 0.7509, 0.5861], ["O", 0.1841, 0.3897, 0.6553], ["O", 0.9245, 0.7945, 0.639], ["Hf", 0.7796, 0.1262, 0.0921], ["N", 0.3206, 0.2803, 0.0308], ["O", 0.4543, 0.752, 0.1299], ["Zn", 0.247, 0.1698, 0.9211], ["Zn", 0.004, 0.4171, 0.5865], ["O", 0.8027, 0.012, 0.4667], ["O", 0.9206, 0.8058, 0.9483], ["O", 0.4227, 0.2111, 0.2364], ["O", 0.5323, 0.3173, 0.9381], ["O", 0.9591, 0.8347, 0.159], ["O", 0.1873, 0.8841, 0.08], ["O", 0.6467, 0.1958, 0.6934], ["O", 0.7575, 0.8981, 0.8], ["O", 0.1693, 0.1894, 0.2112], ["O", 0.5228, 0.4178, 0.5089], ["O", 0.4184, 0.2934, 0.6718], ["Hf", 0.8636, 0.1885, 0.5251], ["Hf", 0.0283, 0.253, 0.0986], ["O", 0.9435, 0.4739, 0.4415], ["N", 0.4537, 0.9956, 0.1418], ["O", 0.3507, 0.5788, 0.5825], ["N", 0.7116, 0.735, 0.1267], ["Hf", 0.0113, 0.9519, 0.0114], ["O", 0.394, 0.406, 0.338], ["Hf", 0.0875, 0.4704, 0.8177], ["Hf", 0.5847, 0.3664, 0.7564], ["Hf", 0.6635, 0.9008, 0.4885], ["Hf", 0.0742, 0.0963, 0.3258], ["N", 0.7385, 0.8061, 0.3479], ["O", 0.7781, 0.5425, 0.0095], ["O", 0.6224, 0.233, 0.1465], ["O", 0.5314, 0.818, 0.9247], ["Hf", 0.2484, 0.9543, 0.7503], ["O", 0.2599, 0.7251, 0.3498], ["O", 0.5266, 0.6438, 0.3664], ["Hf", 0.2764, 0.3356, 0.2144], ["Hf", 0.8736, 0.6393, 0.5466], ["O", 0.0822, 0.9025, 0.824]]}, "run_times": ["r²SCAN and HSE06 on the channel's crystal in our DFT code (4 atoms): 11 s on 16 vCPUs (Intel Xeon).", "melt, quench and vibrations of the glass with PET-MAD, 6 runs (109 atoms): 1,835 to 1,954 s each on 4 vCPUs (AMD EPYC).", "r²SCAN relaxation of the glass in our DFT code, 6 runs (109 atoms): 480 to 856 s each on 16 vCPUs (Intel Xeon).", "levels of the glass in our DFT code, once with HSE06 and twice with dielectric-dependent PBE0, 6 runs (109 atoms): 718 to 1,868 s each on 16 vCPUs (Intel Xeon).", "melt and quench of the insulator on the channel with PET-MAD, 10 runs (285 atoms): 658 to 2,030 s each on 16 vCPUs (AMD EPYC, Intel Xeon).", "r²SCAN relaxation of the stack in our DFT code, 10 runs (375 atoms): 601 to 1,968 s each on 16 vCPUs (Intel Xeon)."]}